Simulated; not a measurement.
{"formula": "Ti3MnN", "space_group": "Cmcm", "property": "magnetic ground state among collinear orders", "method": {"name": "r²SCAN", "program": "dft", "known_error": "On metals of V to Ni other than oxides and halides in our tests, it told rightly whether a magnet has a net moment or is an antiferromagnet in 82 of 96, made strong magnets' net moments 14% too large on average, and gave moments to 13 of 22 that have no magnetic order. Its competing phases and elements may have used any of our builds. Put on one zero, their energies agreed within 0.13 meV per atom in nine of ten, but about one magnetic run in fifty ended in another state."}, "notes": ["The moments are spins alone, and a site's is that within a sphere whose radius is about 0.4 of its atom's shortest bond.", "A label such as Ti1 counts that element's sites, in the structure's order.", "Plain r²SCAN's moments in the antiferromagnetic metals that we tested were about right where the measured ones are large, but 1 to 2 μB too high where those are about 2 μB or less. Plain r²SCAN also gives moments, small or large, to many metals that have no magnetic order."], "caution": "Some of these results are doubtful; see the notes after them.", "values": {"magnetic_order": "antiferromagnetic", "kind_of_order_is_decided_in_this_method": true, "net_moment_μB_per_formula_unit": 0.0, "site_moments_μB": {"Ti1": [0.17, -0.17], "Ti2": [0.19, -0.19], "Mn": [3.45, -3.45]}, "list_of_orders": [{"order": "spins opposed in half of the Mn–Mn pairs at 2.97 Å, 3/4 at 5.71 Å, all at 6.76 Å and half at 7.01 Å", "energy_meV_per_magnetic_atom": -80}, {"order": "spins opposed in all of the Mn–Mn pairs at 2.97 Å, half at 5.71 Å, half at 6.76 Å and half at 7.01 Å", "energy_meV_per_magnetic_atom": -69}, {"order": "the ground state's order (spins opposed in all of the Mn–Mn pairs at 2.97 Å, half at 5.71 Å, all at 6.76 Å and none at 7.01 Å)", "energy_meV_per_magnetic_atom": -67}, {"order": "spins opposed in all of the Mn–Mn pairs at 2.97 Å, half at 5.71 Å, all at 6.76 Å and all at 7.01 Å", "energy_meV_per_magnetic_atom": -67}, {"order": "parallel spins", "energy_meV_per_magnetic_atom": 0}]}, "structure": {"cell": {"a": 2.981, "b": 10.984, "c": 8.359}, "sites": [["Ti", "4c", 0, 0.0311, 0.25], ["Ti", "8f", 0, 0.3732, 0.0315], ["Mn", "4c", 0, 0.744, 0.25], ["N", "4a", 0, 0, 0]], "relaxed_in": "r²SCAN", "starting_structure": "a calculated one from the Open Quantum Materials Database"}, "ground_state": {"method": "r²SCAN", "program": "dft", "energy_above_hull_meV_per_atom": 61}, "notes_on_the_results": {"notes": ["By their coarse meshes of k-points, the list's energies can be several meV off.", "Spins are opposed in all of the Mn–Mn pairs at 2.98 Å. The spins form (110) layers 1.5 Å apart, two up and two down. The pairs that N bridges at over 140° are Ti–N–Ti at 4.11 Å (180°) and 4.23 Å (180°), all parallel.", "This is the lowest state found from 12 collinear starts. The list's distances and energies, per Mn, are from rougher runs with fewer k-points, on the structure relaxed from parallel spins. With the two compared states relaxed and with the full k-points, this state lies 111 meV per Mn below parallel spins. The order that is lowest in the list ends 16.2 meV per Mn above this one. The list leaves out further states, from −60 up.", "By our own fit to the orders' energies, the couplings compete. So a non-collinear order, which this search leaves out, may be lower.", "In its magnetic order, a distortion strains the crystal by up to 0.7% and shifts atoms by up to 0.06 Å, which is averaged out in the structure that is given."]}}